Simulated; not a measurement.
{"series": "Exchange of EtCp in Ni(EtCp)2 with a co-reactant, in the gas", "what_changes": "the co-reactant", "about": "These values are gathered from the members' own records, and the series may have further members that aren't given here. A pair of members is compared in the methods that have both. The methods disagree on it if two put it in opposite orders, each by more than any stated margin, and it's otherwise too close to tell if one is within that margin. Signs are counted likewise. A percentage is null where the mean size is within the margin. Agreement between methods doesn't show that they're right.", "quantities": [{"quantity": "the reaction's enthalpy at 298 K, in kJ/mol", "methods_and_checks": ["Single points, in Gaussian bases, on PBE0-D3(BJ) structures, with shared vibrational and spin–orbit terms. CCSD(T) is in a triple-zeta basis, with MP2's correction to quadruple zeta. A member may never have been made. The check that follows covers only the members that are marked as within it. On 30 measured exchange enthalpies (nearly all the mean, per ligand, of replacing all of a centre's halides, methyls or hydrides with HF or water), ωB97M-V is off by a mean of 5 kJ/mol (11%), and passes the marks that were set beforehand."], "members": [{"member": "H2, which leaves H on the centre and gives H–EtCp", "ωB97M-V": 151.5, "PBE0-D3(BJ)": 147.9, "r²SCAN-D4": 163.4, "ωB97M(2)": 188.2}, {"member": "HF, which leaves F on the centre and gives H–EtCp", "note": "The barrier by ωB97M(2) lies 37 kJ/mol outside the range of ωB97M-V, PBE0-D3(BJ) and r²SCAN-D4. Either side may be wrong, as where one determinant describes a species badly.", "ωB97M-V": 57.1, "PBE0-D3(BJ)": 58.7, "r²SCAN-D4": 62.4, "ωB97M(2)": 93.3}, {"member": "NH3, which leaves NH2 on the centre and gives H–EtCp", "ωB97M-V": 122.9, "PBE0-D3(BJ)": 119.4, "r²SCAN-D4": 124.3, "ωB97M(2)": 150.2}, {"member": "H2O, which leaves OH on the centre and gives H–EtCp", "ωB97M-V": 95.6, "PBE0-D3(BJ)": 94.6, "r²SCAN-D4": 97.9, "ωB97M(2)": 125.9}], "agreement": {"margin": 4.0, "all methods": {"on_each_member's_sign": {"agree": 4, "disagree": 0}, "on_each_pair's_order": {"agree": 6, "disagree": 0}}, "PBE0-D3(BJ) against ωB97M-V": {"on_each_member's_sign": {"agree": 4, "disagree": 0}, "on_each_pair's_order": {"agree": 6, "disagree": 0}, "mean_difference": -1.62, "mean_absolute_difference_as_percent_of_the_mean_size": 2.3, "mean_absolute_difference_in_changes_between_members_as_percent_of_their_mean_size": 5.8}, "r²SCAN-D4 against ωB97M-V": {"on_each_member's_sign": {"agree": 4, "disagree": 0}, "on_each_pair's_order": {"agree": 6, "disagree": 0}, "mean_difference": 5.23, "mean_absolute_difference_as_percent_of_the_mean_size": 4.9, "mean_absolute_difference_in_changes_between_members_as_percent_of_their_mean_size": 11.1}, "ωB97M(2) against ωB97M-V": {"on_each_member's_sign": {"agree": 4, "disagree": 0}, "on_each_pair's_order": {"agree": 6, "disagree": 0}, "mean_difference": 32.6, "mean_absolute_difference_as_percent_of_the_mean_size": 30.6, "mean_absolute_difference_in_changes_between_members_as_percent_of_their_mean_size": 11.0}}}, {"quantity": "the saddle point's enthalpy over the separate reactants at 298 K, in kJ/mol", "methods_and_checks": ["Single points, in Gaussian bases, on PBE0-D3(BJ) structures, with shared vibrational and spin–orbit terms. CCSD(T) is in a triple-zeta basis, with MP2's correction to quadruple zeta. A member may never have been made. The check that follows covers only the members that are marked as within it. A check on 9 measured activation energies (of β-hydride elimination from alkyls of B, Al and Ga, and of the decay of SiH4, Si2H6 and GeH4) missed its marks, as only 5 gave a saddle in PBE0. With ωB97M-V added for such saddles, 9 of the same cases give one, and ωB97M-V is off by a mean of 10 kJ/mol (6.3%), and most on Si2H6, whose saddle lies under its products. Its changes between like molecules are 83% off, and too few are clear for a verdict. Any complex of the two reactants isn't calculated here. Where a Lewis acid meets a base such as NH3 or H2O, the barrier from their complex can be higher by 100 kJ/mol or more."], "members": [{"member": "H2, which leaves H on the centre and gives H–EtCp", "note": "Oxidative addition followed by reductive elimination, a common path on a centre with d electrons to spare, wasn't searched.", "ωB97M-V": 155.0, "PBE0-D3(BJ)": 133.8, "r²SCAN-D4": 134.2, "ωB97M(2)": 180.8}, {"member": "HF, which leaves F on the centre and gives H–EtCp", "note": "In enthalpy the saddle lies below the separate products, so parting those takes more than this barrier. The barrier by ωB97M(2) lies 37 kJ/mol outside the range of ωB97M-V, PBE0-D3(BJ) and r²SCAN-D4. Either side may be wrong, as where one determinant describes a species badly.", "ωB97M-V": 54.0, "PBE0-D3(BJ)": 47.5, "r²SCAN-D4": 35.5, "ωB97M(2)": 90.7}, {"member": "NH3, which leaves NH2 on the centre and gives H–EtCp", "ωB97M-V": 128.0, "PBE0-D3(BJ)": 114.8, "r²SCAN-D4": 113.5, "ωB97M(2)": 159.1}, {"member": "H2O, which leaves OH on the centre and gives H–EtCp", "note": "In enthalpy the saddle lies below the separate products, so parting those takes more than this barrier.", "ωB97M-V": 94.2, "PBE0-D3(BJ)": 84.7, "r²SCAN-D4": 79.3, "ωB97M(2)": 128.2}], "agreement": {"margin": 4.0, "all methods": {"on_each_member's_sign": {"agree": 4, "disagree": 0}, "on_each_pair's_order": {"agree": 6, "disagree": 0}}, "PBE0-D3(BJ) against ωB97M-V": {"on_each_member's_sign": {"agree": 4, "disagree": 0}, "on_each_pair's_order": {"agree": 6, "disagree": 0}, "mean_difference": -12.6, "mean_absolute_difference_as_percent_of_the_mean_size": 11.7, "mean_absolute_difference_in_changes_between_members_as_percent_of_their_mean_size": 14.2}, "r²SCAN-D4 against ωB97M-V": {"on_each_member's_sign": {"agree": 4, "disagree": 0}, "on_each_pair's_order": {"agree": 6, "disagree": 0}, "mean_difference": -17.2, "mean_absolute_difference_as_percent_of_the_mean_size": 15.9, "mean_absolute_difference_in_changes_between_members_as_percent_of_their_mean_size": 6.7}, "ωB97M(2) against ωB97M-V": {"on_each_member's_sign": {"agree": 4, "disagree": 0}, "on_each_pair's_order": {"agree": 6, "disagree": 0}, "mean_difference": 31.9, "mean_absolute_difference_as_percent_of_the_mean_size": 29.6, "mean_absolute_difference_in_changes_between_members_as_percent_of_their_mean_size": 10.6}}}]}